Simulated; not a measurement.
{"formula": "Sr3Ni2O6", "space_group": "I4/mmm", "property": "orbital make-up of the electronic states", "method": {"name": "r²SCAN+U (U = 2.4 eV on Ni), with Löwdin's projections of the states", "program": "our DFT code", "known_error": "In our tests on eleven compounds of Cr to Ni, VASP's U, which acts on other orbitals than our DFT code's, gave the d states 1 to 9 points more of the valence edge, in one made the lowest empty state another band's, and moved the d states' centre up by up to 0.4 eV and the anion's p down by up to 0.6 in the five where those were compared, while another choice of orbitals often changes a share by 10 to 60% of itself."}, "notes": ["Our DFT code projects the states on free atoms' orbitals, made orthogonal by Löwdin's method, and our own script averages over energy, so counts and shares are approximate.", "A shell's centre is the mean energy of the middle 80% of its filled states, over all its element's atoms, and its marks are the means around their 10% and 90% points. Its count includes its share of the bonds, so a formally empty shell has one too.", "What a shell has below the lowest energy that is counted, as in the 2s bands of N, O and F, is left out, so its count can be short.", "Energies are from the Fermi level, and states are counted down to −12 eV. A shell may have gaps between its marks, so its centre is a mean and needn't be a level. Weight in a distant band can pull a mark far out, and the centre too.", "The U lowers the filled states of the shell that it acts on and raises the empty ones, so these figures depend on its size.", "Densities of states are of both spins, and are converged to about 5%, except beside narrow peaks and in dips. Those at the Fermi level are averaged over about 0.1 eV, so beside a steep edge they take in its tail.", "The rest of the states lies in shells that aren't named, such as most elements' outer s, or in no orbital, as between the atoms. Most metals' empty p shells aren't projected on, so their neighbours' counts and shares take in part of that weight.", "The empty d shell of Sr is projected on for the shares, and not for the counts.", "The d shell of Sr is wide enough to take in part of the neighbours' states, so its weight at the Fermi level can be too high.", "The remaining notes are on the crystal's structure and ground state.", "r²SCAN+U can choose the wrong magnetic order, or give one to a crystal that really has none."], "caution": "The crystal's structure or ground state is in some doubt; see the notes after the results.", "values": {"filled_shells": {"Ni 3d": {"electrons_per_atom": 8.1, "centre_eV": -3.47, "lower_mark_eV": -5.2, "upper_mark_eV": -0.9}, "O 2p": {"electrons_per_atom": 5.2, "centre_eV": -2.14, "lower_mark_eV": -4.8, "upper_mark_eV": -0.5}}, "states_at_the_fermi_level_per_eV_per_atom": 0.28, "mean_states_per_eV_per_atom_in_ranges_from_the_fermi_level": {"−1.5 to 0 eV": 1.14, "−0.3 to 0 eV": 0.47, "0 to 0.3 eV": 0.22, "0 to 1.5 eV": 0.098}, "shares_at_the_fermi_level_percent": {"O 2p": 72, "Ni 3d": 21, "Sr 4d": 2, "the rest": 4}, "states_at_the_fermi_level_per_eV_per_atom_of_its_element": {"Sr 4d": 0.024, "Ni 3d": 0.32, "O 2p": 0.37}}, "structure": {"cell": {"a": 3.808, "c": 20.081}, "sites": [["Sr", "2a", 0, 0, 0], ["Sr", "4e", 0, 0, 0.1808], ["Ni", "4e", 0, 0, 0.3989], ["O", "4e", 0, 0, 0.3037], ["O", "8g", 0, 0.5, 0.0853]], "relaxed_in": "r²SCAN+U (U = 2.4 eV on Ni)", "starting_structure": "a calculated one from the Alexandria database"}, "ground_state": {"method": "r²SCAN+U", "program": "our DFT code", "energy_above_hull_meV_per_atom": 55, "magnetic_order": "antiferromagnetic", "kind_of_order_is_decided_in_this_method": false}, "notes_on_the_results": {"notes": ["Within 1.5 eV of the Fermi level the density of states, per eV and atom and averaged over about 0.1 eV, is highest (1.61) at −1.25 eV. It stays above half of that from −1.58 to −0.43 eV, which reaches beyond those 1.5 eV. Within 1.5 eV of the Fermi level it is lowest (0.043) at the upper end of that range.", "The remaining notes are on the crystal's structure and ground state.", "The crystal lies 55 meV per atom above another structure of this formula, one built by analogy with a form of Sr₃Co₂O₆, in space group R-3c.", "The magnetic order is undecided, since the lowest states are too close to rank with confidence.", "The Ni ions lie on a symmetry axis and, by a rough count from the net moment, may have their d level partly filled, and no run started from a Jahn–Teller distortion that alternates from ion to ion. So r²SCAN+U could have missed a gap that needs such a distortion, or an order of the orbitals or charges.", "The electrons with a U may settle in several states, and this is the lowest that a search found in this cell.", "The crystal comes out as a metal with its U, which suits insulators: a U favours moments, and an order of charges or orbitals that would open a gap can be missed."]}, "run_times": {"this_property": ["Our DFT code, r²SCAN+U single point with density of states, 2 runs (22 atoms, 243 k-points, 1,156-point k-mesh for the density of states, spin-polarised): 48 to 54 s each on 16 vCPUs (AMD EPYC).", "Of these, the runs added for the analysis of the shells (methods run: r²SCAN+U) used 14 vCPU-minutes.", "Of these, the runs added for the analysis of the Fermi level (methods run: r²SCAN+U) used 13 vCPU-minutes.", "A calculation may also rest on runs that weren't added for it."]}}